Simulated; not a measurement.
{"formula": "ZnSb", "space_group": "Pbca", "property": "the elastic constants, and the bulk, shear and Young's moduli", "method": {"name": "small strains, starting from the crystal as relaxed in rev-vdW-DF2", "program": "VASP 6.6.1", "run_in": "rev-vdW-DF2", "as_run": ["VASP strained the relaxed crystal, in rev-vdW-DF2."], "in_general": "The cell is strained slightly along each independent direction, its atoms are relaxed, and the elastic constants are read from the stresses, in the ground state's own method and magnetic order. The moduli are Hill's means for a dense polycrystal at 0 K. They say how a perfect crystal gives at first, and nothing of when it yields or breaks. Our DFT code, VASP or ABINIT gives the forces and stresses, and our own scripts fit the constants to them. Outside our DFT code they also relax the atoms, and they correct VASP's stress for its cutoff."}, "notes": ["VASP strained the relaxed crystal, in rev-vdW-DF2."], "values": {"bulk_modulus_in_GPa": 49, "shear_modulus_in_GPa": 29, "Young's_modulus_in_GPa": 73}, "structure": {"cell": {"a": 6.269, "b": 7.764, "c": 8.149}, "sites": [["Zn", "8c", 0.0425, 0.1071, 0.1267], ["Sb", "8c", 0.1418, 0.5835, 0.89]], "relaxed_in": "rev-vdW-DF2", "starting_structure": "a measured one from the Crystallography Open Database"}, "notes_on_the_results": {"notes": ["Elastic constants in GPa (atoms relaxed under strains of about 1%, x along a and y in the plane of a and b): C₁₁ = 80.6, C₁₂ = 29.8, C₁₃ = 30.1, C₂₂ = 96.1, C₂₃ = 27.5, C₃₃ = 88.3, C₄₄ = 19.1, C₅₅ = 40.3, C₆₆ = 30.9.", "A polycrystal, by Hill's mean: bulk modulus 48.8 GPa, shear modulus 29.0 GPa, Young's modulus 72.6 GPa, Poisson's ratio 0.25."]}, "run_times": {"this_calculation": ["The learned potential PET-OMat, finite-difference Hessian to precondition DFT's relaxation, 6 runs (16 atoms): 12 to 14 s each on 4 vCPUs (Intel Xeon), summing to 79 s.", "VASP, rev-vdW-DF2 relaxation in a fixed cell for the elastic constants, 6 runs (16 atoms, 504 k-points): from 23 min (3 steps) to 50 min (4 steps) on 32 vCPUs, summing to 3.8 h.", "Together these used 121 vCPU-hours."]}}